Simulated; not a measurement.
{"material": "CoSi on InAlAs₂(110)", "family": "semiconductors under one contact", "design": {"semiconductor": "InAlAs2", "face": "(110)", "contact": "CoSi"}, "name": "CoSi on InAlAs₂(110)", "semiconductor": "InAlAs2", "semiconductor_face": "(110)", "contact": "CoSi", "contact_structure": "FeSi type", "contact_space_group": "P2_13", "spin": "none, so any magnetic order is left out", "terminating_element": null, "segregated_element": null, "method": "Periodic cells of alternating semiconductor and contact, each with two interfaces and its own orientation of the contact, which takes the strain. The learned potential PET-MAD chose each cell's endings and arrangement. Our DFT code then relaxed all but the semiconductor's middle in r²SCAN (PAW, 480 eV). A barrier joins r²SCAN's Fermi level to the bulk's HSE06 band edges through the electrostatic potential in that middle, with spin–orbit coupling in the valence edge. It and the interface energy are means of the cell's two interfaces. The interface energy is against the bulk semiconductor and the strained contact, whose strain energy is the learned potential's, at the chemical potentials given, which are in the middle of any range that is left free, and against the pure element for any added atoms. That with no reservoir has each cell at the potentials that favour it least, of those that the two crystals allow with the difference between the two mixed elements held as given. A relaxation has settled once its forces are under 0.12 eV/Å and the next step promises under 0.03 eV, or once they are under 0.35 eV/Å and two steps have gained under 0.03 eV.", "check_against_measurements": {"summary": "The calculated electron barriers were compared with 84 published values, for cleanly laid metals and a few silicides on 16 semiconductors, and their difference between two semiconductors under one contact was 0.42 eV off (root mean square), or 0.38 eV without two partly finished cases. Diamond, SiC, GaN and ZnO were then set aside, as their barriers had been 0.6 to 1.2 eV off in separate checks of changing the contact, and on the other eleven it was 0.30 eV off, against 0.58 eV for predicting none, with barriers that were 0.16 eV too low on average, and nearly 0.4 eV on ZnS, ZnTe and CdTe. The difference between two contacts on one III–V crystal was worse than predicting none, and so was that between two nitrides or other such compounds on Si or Ge. On Ge, counting a later comparison, six of the seven contacts that were calculated under 0.35 eV measure 0.49 to 0.60. The ordered alloys, InAs, GaSb, AlSb, AlP, BP, BAs, BeTe, CdSe, the polar faces of CdS, compound contacts on any of these but Si and Ge, hole barriers, interface energies and the effect of changing the face are unchecked.", "properties": {"electron barrier": {"bar": "missed, with an error in a change of 0.42 eV, against a bar of 0.40 and 1.50 for predicting no change, once two partly finished cases are counted", "least_change_taken_as_resolved": "0.45 eV"}}, "failed": {"a barrier's change between two contacts on one III–V crystal": "an error in a change of 0.22 eV, against a bar of 0.40 and 0.17 for predicting no change", "a barrier's change between two nitrides or other such compounds on Si or Ge": "an error in a change of 0.36 eV, against a bar of 0.40 and 0.26 for predicting no change"}}, "notes": ["with one cell, the barrier is that of the arrangement found, and another search could give a different one", "arsenic's chemical potential is against its layers as r²SCAN relaxed them, which lie much further apart than in grey arsenic", "every interface is clean and at 0 K; the search lets the outer 3 to 4 Å of each crystal mix, which for a reactive metal can take up most or all of the contact, as that may be only 11 Å thick", "the search is short and can miss the lowest arrangement, and the barriers have no image lowering or band bending", "the k-mesh is shifted to leave out the zone's centre, so states at a band's very edge aren't sampled; a negative barrier means that the Fermi level lies in the band, and its size is rough", "VASP supplied the band edges' small steps from the k-mesh to the true extrema, and the spin–orbit shift", "the two mixed elements' chemical potentials differ as the energies of formation of InAs and AlAs do, or as nearly as the contact allows", "InAlAs₂ is an ordered crystal, which stands for the alloy with equal parts"], "electron_barrier_eV": 0.45, "hole_barrier_eV": 0.91, "hse06_band_gap_eV": 1.36, "interface_energy_J_per_m2": 1.65, "interface_energy_with_no_reservoir_J_per_m2": 1.73, "values_are": "means over the cells", "cells_without_a_result": 0, "barrier_standard_error_eV": 0.14, "barrier_standard_error_is": "from the 0.14 eV by which such a contact's cells usually scatter", "chemical_potentials_against_the_elements_eV": {"In": -0.37, "Al": -0.85, "As": -0.37, "Co": -0.49, "Si": -0.49}, "cells": [{"contact_face": "(100)", "contact_strains_percent": [0.6, -4.8], "area_angstrom2": 73.6, "formula": "Al18As35Co47In19Si47", "electron_barrier_eV": 0.45, "hole_barrier_eV": 0.91, "interface_energy_J_per_m2": 1.65, "rough_electron_barriers_at_the_semiconductors_upper_and_lower_faces_from_the_field_in_its_middle_eV": [0.53, 0.37], "k_mesh": [4, 2, 1], "largest_force_eV_per_angstrom": 0.088, "relaxation_settled": true, "thickest_mixed_layer_angstrom": 0.0, "contact_atoms": 94, "contact_atoms_over_3.6_angstrom_from_the_semiconductors": 66, "structure_from_the_learned_potential": {"lattice_angstrom": [[0.0, 5.901, 0.0], [-12.467, 0.0, 0.0], [3.541, -1.306, 38.819]], "species": ["Co", "Co", "Co", "Co", "Si", "Si", "Si", "Si", "Si", "Co", "Si", "Co", "Si", "Co", "Co", "Si", "Co", "Co", "Si", "Co", "Co", "Si", "Si", "Si", "Si", "Co", "Co", "Si", "Si", "Co", "As", "Al", "As", "Al", "As", "Al", "As", "In", "As", "As", "In", "In", "Al", "Al", "As", "Al", "As", "As", "As", "As", "As", "In", "In", "In", "Al", "As", "Al", "As", "Al", "As", "As", "As", "As", "In", "In", "In", "Al", "As", "Al", "As", "Al", "As", "As", "As", "As", "In", "In", "In", "Al", "As", "Al", "As", "Al", "As", "As", "As", "As", "In", "In", "In", "Al", "Al", "Al", "As", "As", "As", "In", "As", "As", "In", "In", "In", "Co", "Si", "Si", "Co", "Co", "Co", "Si", "Si", "Si", "Si", "Si", "Co", "Si", "Co", "Co", "Co", "Co", "Si", "Co", "Co", "Si", "Si", "Co", "Si", "Si", "Si", "Si", "Si", "Co", "Co", "Co", "Co", "Co", "Co", "Co", "Co", "Si", "Si", "Si", "Si", "Si", "Si", "Si", "Si", "Co", "Co", "Co", "Co", "Co", "Co", "Co", "Co", "Si", "Si", "Si", "Si", "Si", "Si", "Si", "Si", "Co", "Co", "Co", "Co"], "cartesian_positions_angstrom": [[-0.148, 3.514, -16.407], [-9.479, 0.565, -16.387], [-3.25, 0.538, -16.34], [-6.367, 3.506, -16.339], [-10.399, 4.417, -16.304], [-1.04, 1.46, -16.291], [-7.245, 1.458, -16.212], [-4.168, 4.386, -16.172], [-10.955, 2.064, -15.481], [-8.827, 2.895, -15.451], [-1.601, 4.962, -15.439], [-11.965, 5.804, -15.455], [-7.823, 4.99, -15.423], [-5.689, 5.844, -15.377], [-2.601, 2.85, -15.354], [-4.74, 2.028, -15.314], [-0.337, 2.07, -14.224], [-9.764, 4.994, -14.2], [-2.58, 1.067, -14.096], [-6.602, 2.116, -14.061], [-3.414, 4.932, -14.041], [-8.831, 1.142, -14.022], [-5.624, 4.147, -13.836], [-11.929, 4.104, -13.784], [-11.282, 0.6, -13.372], [-7.333, 5.629, -13.254], [-10.288, 2.646, -13.256], [-8.204, 3.576, -13.22], [-1.871, 3.53, -13.158], [-0.968, 5.695, -13.129], [-6.071, 1.238, -11.954], [-3.978, 5.784, -11.883], [-2.028, 1.572, -11.543], [-8.429, 5.833, -11.284], [-10.327, 1.532, -11.177], [-12.393, 6.01, -11.069], [-4.203, 4.578, -9.606], [-6.224, 2.798, -9.688], [-8.206, 4.518, -9.256], [-0.038, 4.568, -9.146], [-2.142, 3.017, -9.261], [-10.365, 3.102, -9.107], [-4.209, 5.83, -7.362], [-8.225, 5.919, -7.234], [-6.192, 1.402, -7.385], [-0.014, 5.972, -7.169], [-2.135, 1.324, -7.278], [-10.354, 1.31, -7.224], [-8.311, 4.554, -5.194], [-4.156, 4.554, -5.194], [0.0, 4.554, -5.194], [-10.389, 2.951, -5.194], [-6.233, 2.951, -5.194], [-2.078, 2.951, -5.194], [-8.311, 0.0, -3.117], [-10.389, 1.348, -3.117], [-4.156, 0.0, -3.117], [-6.233, 1.348, -3.117], [0.0, 0.0, -3.117], [-2.078, 1.348, -3.117], [-8.311, 4.554, -1.039], [-4.156, 4.554, -1.039], [0.0, 4.554, -1.039], [-10.389, 2.951, -1.039], [-6.233, 2.951, -1.039], [-2.078, 2.951, -1.039], [-8.311, 0.0, 1.039], [-10.389, 1.348, 1.039], [-4.156, 0.0, 1.039], [-6.233, 1.348, 1.039], [0.0, 0.0, 1.039], [-2.078, 1.348, 1.039], [-8.311, 4.554, 3.117], [-4.156, 4.554, 3.117], [0.0, 4.554, 3.117], [-10.389, 2.951, 3.117], [-6.233, 2.951, 3.117], [-2.078, 2.951, 3.117], [-8.311, 0.0, 5.194], [-10.389, 1.348, 5.194], [-4.156, 0.0, 5.194], [-6.233, 1.348, 5.194], [0.0, 0.0, 5.194], [-2.078, 1.348, 5.194], [-4.154, 4.534, 7.25], [-12.469, 4.526, 7.256], [-8.293, 4.553, 7.284], [-2.068, 2.932, 7.266], [-6.232, 2.957, 7.288], [-10.384, 2.942, 7.287], [-4.261, 5.976, 9.23], [-12.491, 5.831, 9.342], [-8.27, 5.889, 9.354], [-10.391, 1.233, 9.297], [-2.107, 1.307, 9.322], [-6.258, 1.485, 9.484], [-2.15, 3.026, 11.323], [-12.319, 4.441, 11.381], [-4.375, 4.845, 11.415], [-10.348, 2.616, 11.497], [-8.038, 4.733, 11.833], [-5.055, 2.18, 11.862], [-5.893, 5.012, 13.497], [-3.666, 5.949, 13.513], [-10.078, 6.041, 13.609], [-9.08, 2.184, 13.636], [-12.175, 5.084, 13.664], [-2.827, 2.14, 13.663], [-6.948, 2.995, 13.688], [-0.706, 3.06, 13.732], [-7.432, 0.687, 14.294], [-1.216, 0.699, 14.308], [-10.567, 3.692, 14.42], [-5.285, 1.558, 14.441], [-4.267, 3.686, 14.485], [-8.438, 4.559, 14.509], [-11.57, 1.615, 14.547], [-2.179, 4.538, 14.64], [-6.184, 3.64, 15.785], [-5.269, 5.686, 15.797], [-9.306, 0.708, 15.801], [-3.077, 0.69, 15.851], [-11.513, 5.707, 15.86], [-8.4, 2.746, 15.839], [-12.423, 3.664, 15.877], [-2.158, 2.712, 15.888], [-4.684, 2.16, 16.668], [-7.801, 5.14, 16.66], [-10.923, 2.181, 16.691], [-1.577, 5.144, 16.737], [-6.817, 1.326, 16.71], [-9.937, 4.288, 16.75], [-0.592, 1.337, 16.781], [-3.722, 4.277, 16.77], [-9.046, 2.207, 18.014], [-5.934, 5.152, 18.004], [-2.817, 2.202, 18.054], [-12.162, 5.164, 18.053], [-9.966, 6.067, 18.081], [-6.842, 3.107, 18.062], [-3.73, 6.06, 18.101], [-0.618, 3.117, 18.115], [-7.422, 0.729, 18.892], [-4.308, 3.679, 18.928], [-1.189, 0.733, 18.949], [-10.543, 3.682, 18.92], [-11.521, 1.576, 18.982], [-8.399, 4.527, 18.947], [-5.286, 1.576, 18.961], [-2.173, 4.527, 19.001], [-9.3, 0.704, 20.226], [-6.182, 3.657, 20.228], [-3.057, 0.704, 20.264], [-12.419, 3.655, 20.264], [-11.517, 5.7, 20.332], [-8.388, 2.75, 20.288], [-5.259, 5.701, 20.308], [-2.146, 2.749, 20.353], [-10.939, 2.18, 21.149], [-7.813, 5.132, 21.127], [-4.686, 2.182, 21.149], [-1.58, 5.133, 21.198], [-9.95, 4.282, 21.172], [-6.828, 1.333, 21.151], [-3.709, 4.291, 21.2], [-0.59, 1.335, 21.236]]}, "structure_relaxed_in_r2scan": {"lattice_angstrom": [[0.0, 5.901, 0.0], [-12.467, 0.0, 0.0], [3.56, -1.301, 38.851]], "species": ["Co", "Co", "Co", "Co", "Si", "Si", "Si", "Si", "Si", "Co", "Si", "Co", "Si", "Co", "Co", "Si", "Co", "Co", "Si", "Co", "Co", "Si", "Si", "Si", "Si", "Co", "Co", "Si", "Si", "Co", "As", "Al", "As", "Al", "As", "Al", "As", "In", "As", "As", "In", "In", "Al", "Al", "As", "Al", "As", "As", "As", "As", "As", "In", "In", "In", "Al", "As", "Al", "As", "Al", "As", "As", "As", "As", "In", "In", "In", "Al", "As", "Al", "As", "Al", "As", "As", "As", "As", "In", "In", "In", "Al", "As", "Al", "As", "Al", "As", "As", "As", "As", "In", "In", "In", "Al", "Al", "Al", "As", "As", "As", "In", "As", "As", "In", "In", "In", "Co", "Si", "Si", "Co", "Co", "Co", "Si", "Si", "Si", "Si", "Si", "Co", "Si", "Co", "Co", "Co", "Co", "Si", "Co", "Co", "Si", "Si", "Co", "Si", "Si", "Si", "Si", "Si", "Co", "Co", "Co", "Co", "Co", "Co", "Co", "Co", "Si", "Si", "Si", "Si", "Si", "Si", "Si", "Si", "Co", "Co", "Co", "Co", "Co", "Co", "Co", "Co", "Si", "Si", "Si", "Si", "Si", "Si", "Si", "Si", "Co", "Co", "Co", "Co"], "cartesian_positions_angstrom": [[-0.154, 3.511, -16.402], [-9.488, 0.568, -16.378], [-3.27, 0.537, -16.327], [-6.378, 3.506, -16.336], [-10.41, 4.419, -16.321], [-1.054, 1.463, -16.314], [-7.26, 1.454, -16.239], [-4.187, 4.386, -16.187], [-10.969, 2.062, -15.498], [-8.834, 2.904, -15.447], [-1.625, 4.945, -15.463], [-11.986, 5.805, -15.452], [-7.838, 4.996, -15.442], [-5.695, 5.854, -15.353], [-2.627, 2.843, -15.32], [-4.759, 2.036, -15.351], [-0.342, 2.059, -14.229], [-9.788, 4.993, -14.19], [-2.56, 1.038, -14.131], [-6.615, 2.112, -14.065], [-3.419, 4.929, -14.024], [-8.856, 1.136, -14.05], [-5.637, 4.14, -13.838], [-11.942, 4.093, -13.834], [-11.296, 0.592, -13.371], [-7.325, 5.653, -13.278], [-10.283, 2.649, -13.24], [-8.19, 3.589, -13.264], [-1.868, 3.516, -13.149], [-0.987, 5.684, -13.12], [-6.03, 1.23, -11.989], [-3.921, 5.796, -11.884], [-2.009, 1.612, -11.506], [-8.445, 5.786, -11.321], [-10.314, 1.506, -11.177], [-12.414, 6.026, -11.07], [-4.201, 4.593, -9.587], [-6.206, 2.771, -9.721], [-8.191, 4.504, -9.267], [-0.022, 4.572, -9.148], [-2.137, 3.036, -9.242], [-10.358, 3.1, -9.116], [-4.204, 5.841, -7.363], [-8.221, 5.916, -7.249], [-6.192, 1.414, -7.382], [-0.005, 5.976, -7.176], [-2.126, 1.33, -7.265], [-10.346, 1.318, -7.217], [-8.311, 4.554, -5.194], [-4.156, 4.554, -5.194], [0.0, 4.554, -5.194], [-10.389, 2.951, -5.194], [-6.233, 2.951, -5.194], [-2.078, 2.951, -5.194], [-8.311, 0.0, -3.117], [-10.389, 1.348, -3.117], [-4.156, 0.0, -3.117], [-6.233, 1.348, -3.117], [0.0, 0.0, -3.117], [-2.078, 1.348, -3.117], [-8.311, 4.554, -1.039], [-4.156, 4.554, -1.039], [0.0, 4.554, -1.039], [-10.389, 2.951, -1.039], [-6.233, 2.951, -1.039], [-2.078, 2.951, -1.039], [-8.311, 0.0, 1.039], [-10.389, 1.348, 1.039], [-4.156, 0.0, 1.039], [-6.233, 1.348, 1.039], [0.0, 0.0, 1.039], [-2.078, 1.348, 1.039], [-8.311, 4.554, 3.117], [-4.156, 4.554, 3.117], [0.0, 4.554, 3.117], [-10.389, 2.951, 3.117], [-6.233, 2.951, 3.117], [-2.078, 2.951, 3.117], [-8.311, 0.0, 5.194], [-10.389, 1.348, 5.194], [-4.156, 0.0, 5.194], [-6.233, 1.348, 5.194], [0.0, 0.0, 5.194], [-2.078, 1.348, 5.194], [-4.146, 4.538, 7.246], [-12.466, 4.528, 7.243], [-8.286, 4.572, 7.284], [-2.063, 2.934, 7.27], [-6.231, 2.968, 7.295], [-10.369, 2.956, 7.284], [-4.246, 5.988, 9.23], [-12.47, 5.848, 9.324], [-8.261, 5.899, 9.382], [-10.377, 1.249, 9.275], [-2.091, 1.309, 9.312], [-6.232, 1.505, 9.494], [-2.131, 3.034, 11.322], [-12.324, 4.459, 11.357], [-4.372, 4.869, 11.429], [-10.35, 2.627, 11.481], [-8.068, 4.764, 11.853], [-4.982, 2.149, 11.869], [-5.904, 4.968, 13.459], [-3.672, 5.927, 13.513], [-10.087, 6.034, 13.615], [-9.082, 2.17, 13.602], [-12.198, 5.045, 13.638], [-2.838, 2.12, 13.637], [-6.96, 2.973, 13.696], [-0.723, 3.035, 13.742], [-7.428, 0.672, 14.268], [-1.218, 0.684, 14.307], [-10.559, 3.685, 14.429], [-5.284, 1.522, 14.423], [-4.273, 3.66, 14.49], [-8.451, 4.544, 14.488], [-11.581, 1.606, 14.524], [-2.187, 4.526, 14.624], [-6.202, 3.635, 15.761], [-5.286, 5.676, 15.801], [-9.316, 0.708, 15.77], [-3.097, 0.687, 15.806], [-11.524, 5.704, 15.858], [-8.413, 2.74, 15.845], [-12.443, 3.663, 15.848], [-2.169, 2.707, 15.892], [-4.691, 2.162, 16.673], [-7.811, 5.143, 16.663], [-10.929, 2.184, 16.693], [-1.581, 5.155, 16.737], [-6.825, 1.324, 16.692], [-9.948, 4.289, 16.735], [-0.597, 1.342, 16.764], [-3.719, 4.287, 16.747], [-9.04, 2.199, 18.019], [-5.921, 5.145, 18.004], [-2.812, 2.197, 18.057], [-12.159, 5.159, 18.057], [-9.97, 6.066, 18.088], [-6.845, 3.105, 18.069], [-3.73, 6.063, 18.108], [-0.618, 3.117, 18.127], [-7.425, 0.723, 18.898], [-4.309, 3.674, 18.931], [-1.192, 0.729, 18.957], [-10.547, 3.678, 18.927], [-11.527, 1.581, 18.978], [-8.404, 4.533, 18.941], [-5.294, 1.58, 18.955], [-2.178, 4.533, 18.998], [-9.316, 0.708, 20.25], [-6.197, 3.661, 20.246], [-3.074, 0.711, 20.282], [-12.434, 3.661, 20.29], [-11.514, 5.697, 20.343], [-8.391, 2.748, 20.3], [-5.265, 5.7, 20.32], [-2.147, 2.748, 20.365], [-10.937, 2.185, 21.157], [-7.811, 5.137, 21.132], [-4.686, 2.19, 21.153], [-1.583, 5.137, 21.202], [-9.946, 4.275, 21.187], [-6.823, 1.33, 21.163], [-3.707, 4.289, 21.202], [-0.585, 1.328, 21.25]]}}], "notes_on_the_results": {"notes": ["the search could add or remove atoms at the chemical potentials given, as if from a reservoir, and the interface energy includes what that gained; had the two crystals been their only source, with pure elements left over or the alloy's proportions shifted, the same cells would give 1.73 J/m², or less if those elements reacted in turn"]}, "run_times": ["structure search with the learned potential PET-MAD, 4 runs (112 to 169 atoms): 410 to 1,361 s each on 16 vCPUs (AMD EPYC, Intel Xeon).", "r²SCAN relaxation in our DFT code (166 atoms): 222 s on 16 vCPUs (AMD EPYC).", "r²SCAN single point in our DFT code (166 atoms): 800 s on 16 vCPUs (AMD EPYC)."]}